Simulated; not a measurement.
{"formula": "PdAg6Au5", "space_group": "C2/m", "property": "optical response and colour of a metal", "method": {"name": "r²SCAN", "program": "dft", "known_error": "In our tests on 21 metals, its reflectance near 633 nm missed the measured one by 4 percentage points in the median, but by 19 to 28 in copper, TiN and AuAl₂, and in an earlier test by 38 in VN."}, "notes": ["The spectrum is that of independent particles, without local fields or spin–orbit coupling. The free electrons' damping isn't calculated, but taken as 0.1 eV. The transitions between bands are smeared by 0.1 eV, and their lifetimes, which would smooth peaks and dips, are left out.", "A reflectance is a flat surface's at normal incidence, and the colour is that of its mirror reflection in daylight. They and ε are means over polarisations. The film is free-standing and has that mean ε, and the sunlight is AM1.5G. The sphere is far smaller than the wavelength, and a value for a range is a mean over photon energy.", "r²SCAN puts the filled d bands of Ag and Au too high, so any transitions from them begin too low, in a true metal by some tenths of an eV.", "The lowest plasmon is taken as the first energy at which ε₁ rises through zero with an ε₂ under 2, or under 5 if that zero is sharp."], "caution": "The crystal's structure or ground state is in some doubt; see the notes after the results.", "structure": {"cell": {"a": 9.651, "b": 8.729, "c": 4.967, "beta": 100.8}, "sites": [["Pd", "2a", 0, 0, 0], ["Ag", "4i", 0.2489, 0, 0.7523], ["Ag", "8j", 0.2487, 0.1657, 0.2493], ["Au", "2d", 0, 0.5, 0.5], ["Au", "4g", 0, 0.3306, 0], ["Au", "4h", 0, 0.1644, 0.5]], "relaxed_in": "r²SCAN", "starting_structure": "a calculated one from the Alexandria database"}, "values": {"unscreened_plasma_energy_of_free_electrons_eV": 7.6, "least_unscreened_plasma_energy_over_polarisations_eV": 7.26, "polarisation_of_plasmon_and_onset": "in the direction in which the crystal conducts best", "lowest_plasmon_eV": null, "interband_onset_eV": null, "reflectance_percent": {"450 nm": 50, "550 nm": 65, "633 nm": 74, "650 nm": 76}, "permittivity_at_633_nm": {"ε1": -10, "ε2": 6.6}, "interband_ε2": {"0.5 eV": 56, "0.75 eV": 14, "1 eV": 5.2, "1.25 eV": 3.4, "1.5 eV": 3.4, "2 eV": 5.9, "3 eV": 5.8, "5 eV": 4.6}, "plasmonic_quality_−ε1/ε2_at_633_nm": 1.6, "colour_CIELAB": {"L*": 85, "a*": 0, "b*": 14, "C*": 14}, "sunlight_absorbed_by_an_opaque_piece_percent": 22, "daylight_through_a_10_nm_film_percent": 47, "width_of_hyperbolic_range_eV": 0.0, "absorption_of_a_small_sphere_in_water_um2_per_um3": {"400 to 700 nm": 35, "700 to 1350 nm": 1.9}, "mean_interband_ε2_from_800_to_2500_nm": 11}, "ground_state": {"method": "r²SCAN", "program": "dft", "energy_above_hull_meV_per_atom": 17, "magnetic_order": "none"}, "notes_on_the_results": {"notes": ["The free electrons' plasma energy is 7.60 eV (8.2 nearly perpendicular to the ab plane, 7.3 along b and 7.3 at 6° from a). The plasmon is given for light polarised in the direction in which the crystal conducts best. That polarisation's ε₁ first rises through zero at 6.40 eV, but with an ε₂ of 3.3 that is too damped to count as a plasmon. With such a loss a zero counts only if its width is under a fifth of its energy, and this one's width is more than that energy. That polarisation has no plasmon up to 24 eV.", "Up to 8 eV, the mean ε₂ of the transitions between bands has a local peak of 6.5 at 3.9 eV. For light polarised in the direction in which the crystal conducts best, the ε₂ of the transitions between bands is already over 1 at 0.3 eV, the lowest energy that is looked at, so no onset is given.", "At 633 nm, depending on the polarisation, the reflectance runs from 72 to 76%, a contrast of 5 points by the unrounded values.", "The absorption of a small sphere of it in water has no strong, clear peak between 0.5 and 5 eV, but rises to 87 μm² per μm³ by 5 eV. The sphere's plasmon needs ε₁ near −3.5 and a small ε₂.", "From 6.22 eV to 6.47 eV, ε₁ is negative for one polarisation and positive for another. But to count as hyperbolic it has to be larger in size than ε₂ in both, and no such range is 0.05 eV wide. Within that stretch it comes nearest at 6.28 eV, where ε is −0.08 + 3.4i at 11° from c and 0.08 + 3.1i at 22° from a.", "The remaining notes are on the crystal's structure and ground state.", "The crystal lies 17 meV per atom above another structure of this formula, one from Alexandria in space group Immm."]}, "run_times": {"this_property": ["r²SCAN single point with independent-particle optics (12 atoms, 324 k-points, 182 bands, k·p interpolation between the k-points): 3.4 min on 16 vCPUs (Intel Xeon)."]}}